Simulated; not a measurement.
{"formula": "Ce3Zn11", "space_group": "Immm", "property": "electric field gradients and quadrupole couplings", "method": {"name": "r²SCAN", "program": "dft", "known_error": "In our tests on 74 crystals, none a known magnet or with a U, 83 quadrupole couplings lay typically 10% from the measured ones, but small ones can be far off, and in four salts with nearly degenerate d orbitals Fe's Mössbauer splittings were mostly 1.6 to 3 times too large."}, "notes": ["The gradients are for atoms at rest. Vzz is the tensor's principal value of largest size. A coupling is the size of eQVzz/h, for the isotope's tabulated quadrupole moment Q (Stone, IAEA, INDC(NDS)-0833, 2021). A site's number counts its element's sites in the structure's order.", "Spin–orbit coupling is left out, which can move the gradients at and beside Ce. In our tests it moved some heavy elements' by next to nothing, and Bi's in Bi₂Se₃ by over half.", "The gradients are those of the magnetic state, whose order, uneven filling of the orbitals or slight distortion can give a site a gradient or an asymmetry that the structure's symmetry forbids. Where it makes a site's atoms differ, the largest is given. An NQR line leaves out the hyperfine field of that order, which would split it.", "The remaining notes are on the crystal's structure and ground state.", "r²SCAN leaves the 4f electron of trivalent Ce at the Fermi level, which can make an insulator a metal. A partly filled 4f shell has several states in r²SCAN, and a calculation can end in one that is up to 0.1 eV per atom above the lowest.", "r²SCAN can give a metal moments that are too large, or that the real one lacks, and can choose the wrong order."], "caution": "Some of these results are doubtful; see the notes after them.", "structure": {"cell": {"a": 4.462, "b": 8.748, "c": 13.257}, "sites": [["Ce", "2a", 0, 0, 0], ["Ce", "4i", 0, 0, 0.2955], ["Zn", "2d", 0.5, 0, 0.5], ["Zn", "4h", 0, 0.1817, 0.5], ["Zn", "8l", 0, 0.2848, 0.1405], ["Zn", "8l", 0, 0.3575, 0.3428]], "relaxed_in": "r²SCAN", "starting_structure": "a calculated one from the Materials Project"}, "values": {"sites": {"Ce1": {"Vzz_1e21_V_per_m2": null}, "Ce2": {"Vzz_1e21_V_per_m2": null}, "Zn1": {"Vzz_1e21_V_per_m2": -3.26, "asymmetry": 0.66, "Vzz_axis": "along c", "isotope": "67Zn", "quadrupole_coupling_size_MHz": 9.62, "highest_NQR_line_MHz": 2.69}, "Zn2": {"Vzz_1e21_V_per_m2": -2.2, "asymmetry": 0.06, "Vzz_axis": "along c", "isotope": "67Zn", "quadrupole_coupling_size_MHz": 6.48, "highest_NQR_line_MHz": 1.94}, "Zn3": {"Vzz_1e21_V_per_m2": 2.72, "asymmetry": 0.48, "Vzz_axis": "towards a neighbouring Zn", "isotope": "67Zn", "quadrupole_coupling_size_MHz": 8.03, "highest_NQR_line_MHz": 2.31}, "Zn4": {"Vzz_1e21_V_per_m2": 3.73, "asymmetry": 0.55, "Vzz_axis": "towards a neighbouring Zn", "isotope": "67Zn", "quadrupole_coupling_size_MHz": 11.0, "highest_NQR_line_MHz": 3.14}}}, "ground_state": {"method": "r²SCAN", "program": "dft", "energy_above_hull_meV_per_atom": 7, "magnetic_order": "ferromagnetic", "kind_of_order_is_decided_in_this_method": false}, "notes_on_the_results": {"notes": ["In 10²¹ V/m², Vzz comes out as −13.3 (asymmetry 0.43) at Ce1 and +8.15 (asymmetry 0.14) at Ce2. That isn't given as a value, since the f shell may be partly filled, and this calculation can't be relied on for which of its orbitals are filled.", "At Zn1, a coarser mesh of k-points changes the gradient by 5%.", "The remaining notes are on the crystal's structure and ground state.", "The magnetic order is undecided, since the states that were compared may fill their orbitals differently."]}, "run_times": {"this_property": ["r²SCAN single point with electric field gradients, 2 runs (14 atoms, spin-polarised): 3.3 min (400 k-points) and 4.5 min (768 k-points) on 16 vCPUs (AMD EPYC)."]}}